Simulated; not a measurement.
{"material": "ZnSe/Ge₀.₉₃₇₅Sn₀.₀₆₂₅ on Ge(110)", "family": "junctions between semiconductors of different families", "design": {"substrate": "Ge", "face": "110", "first": "ZnSe", "second": "Ge0.9375Sn0.0625"}, "junction": "ZnSe/Ge₀.₉₃₇₅Sn₀.₀₆₂₅ on Ge(110)", "substrate": "Ge", "face": "110", "method": "VASP. Each layer is strained to the substrate's lattice and relaxed in r²SCAN+rVV10. Its band edges are HSE06's, plus the shift that spin–orbit coupling gives the valence edge in r²SCAN. A superlattice of the two, relaxed in r²SCAN, lines them up. An alloy's conduction edge is the centre of its lowest unfolded valley. Its valence edge comes from the centre of its cell's three top levels, split again by the standard three-band formula, with its parents' calculated splitting under this strain and the cell's own strength of spin–orbit coupling.", "check_against_measurements": {"summary": "Against 14 measured junctions between families, the barrier for holes missed by 0.38 eV on average and by up to 0.75. Ten have germanium or its tin alloy as one side, six of them from one laboratory, and all ten steps came out too large in size. Only two join a III–V to a II–VI, and both came out about 0.2 eV too small. The other two, with silicon and copper chloride, came out 0.6 eV too small, and silicon-rich layers were left out of these rules after that was seen. Ten were measured on (001), where the offset depends on the interface's make-up, and all were calculated on (110). Barriers for electrons missed by 0.34 on average, their changes were no better than predicting none, and the gaps weren't scored.", "properties": {"barrier for holes": {"bar": "missed, with values 0.38 eV off on average against a bar of 0.34, though its error in a change is 0.17 where predicting no change has 0.49", "least_change_taken_as_resolved": "0.65 eV"}}, "failed": {"barrier for electrons": "an error in a change of 0.34 eV, against a bar of 0.17 and 0.33 for predicting no change"}}, "limits": "The atoms are at rest and the interfaces abrupt. Each layer is taken as coherent and uniform, whether or not it could be grown so. This method's gaps are mostly too small, by up to about 0.3 eV in cubic III–V compounds, 0.5 in cubic II–VI ones and 0.9 in ZnO, so it can close a narrow gap that is really open. Real interfaces between families mix and dope each other, which is left out. Against the centre of the top levels in cells of 256 atoms, in r²SCAN without spin–orbit coupling, an alloy's valence edge was mostly within 0.04 eV, but up to 0.12 too low in alloys of very unlike anions, whose highest, partly localised level lay up to 0.18 above it. The small cell also mixes the valleys, so the conduction edge can lie 0.3 eV above the cell's lowest level, and is then uncertain by about 0.1.", "definition": "A barrier is the step in energy that a carrier meets in passing from the first layer into the second, as the mean of the superlattice's two interfaces. For electrons it is the second layer's conduction edge less the first's, and for holes the first layer's valence edge less the second's.", "barriers_eV": {"HSE06": {"electrons": -0.137, "holes": -1.72}, "HSE06 with spin–orbit coupling": {"electrons": -0.137, "holes": -1.7}}, "alignment_as_calculated": "of type I, with both carriers in the second layer, though its smaller barrier is near enough to zero for the method's error to change the type", "first_layer": {"material": "ZnSe", "cell": "four atoms", "unstrained_a_by_Vegards_law_A": 5.647, "mean_strain_in_plane_percent": 0.05, "strain_along_growth_axis_percent": -0.03, "mean_tensile_stress_in_plane_GPa": 0.1, "mean_bond_lengths_A": {"Zn–Se": 2.446}, "band_gap_eV": {"HSE06": 2.442, "HSE06 with spin–orbit coupling": 2.319}, "HSE06_valleys_above_conduction_edge_eV": {"Γ": [0.0], "L": [1.22, 1.22, 1.22, 1.22], "X": [1.38, 1.38, 1.39], "Δ": [1.51, 1.51, 1.51]}, "r2SCAN_splitting_of_top_two_valence_bands_eV": 0.002, "structure_before_relaxing": {"cell_A": [[3.995, 0.0, 0.0], [0.0, 5.65, 0.0], [0.0, 0.0, 3.992]], "symbols": ["Zn", "Se", "Zn", "Se"], "positions_A": [[0.0, 0.0, 0.998], [0.0, 1.412, 2.994], [1.998, 2.825, 2.994], [1.998, 4.238, 0.998]]}, "structure_after_relaxing": {"cell_A": [[3.995, 0.0, 0.0], [0.0, 5.65, 0.0], [0.0, 0.0, 3.992]], "symbols": ["Zn", "Se", "Zn", "Se"], "positions_A": [[0.0, 0.0, 0.998], [0.0, 1.412, 2.994], [1.998, 2.825, 2.994], [1.998, 4.238, 0.998]]}}, "second_layer": {"material": "Ge0.9375Sn0.0625", "cell": "one special quasirandom structure of 32 atoms", "unstrained_a_by_Vegards_law_A": 5.705, "mean_strain_in_plane_percent": -0.96, "strain_along_growth_axis_percent": 0.59, "mean_tensile_stress_in_plane_GPa": -1.8, "mean_bond_lengths_A": {"Ge–Ge": 2.445, "Ge–Sn": 2.568}, "band_gap_eV": {"HSE06": 0.585, "HSE06 with spin–orbit coupling": 0.482}, "HSE06_valleys_above_conduction_edge_eV": {"L": [0.16, 0.18, 0.0, 0.01], "Γ": [0.06], "Δ": [0.37, 0.37, 0.25], "X": [0.48, 0.53, 0.34]}, "splitting_of_top_two_valence_bands_from_its_parents_under_this_strain_eV": 0.075, "small_cells_own_highest_level_above_the_valence_edge_eV": 0.0, "structure_before_relaxing": {"cell_A": [[7.99, 0.0, 0.0], [0.0, 11.3, 0.0], [0.0, 0.0, 8.115]], "symbols": ["Ge", "Ge", "Ge", "Ge", "Ge", "Ge", "Ge", "Ge", "Ge", "Ge", "Ge", "Ge", "Ge", "Sn", "Ge", "Ge", "Ge", "Ge", "Ge", "Ge", "Ge", "Ge", "Ge", "Ge", "Ge", "Ge", "Ge", "Ge", "Ge", "Ge", "Ge", "Sn"], "positions_A": [[0.0, 0.0, 1.014], [0.0, 1.412, 3.043], [1.998, 2.825, 3.043], [1.998, 4.238, 1.014], [0.0, 0.0, 5.072], [0.0, 1.412, 7.101], [1.998, 2.825, 7.101], [1.998, 4.238, 5.072], [0.0, 5.65, 1.014], [0.0, 7.062, 3.043], [1.998, 8.475, 3.043], [1.998, 9.888, 1.014], [0.0, 5.65, 5.072], [0.0, 7.062, 7.101], [1.998, 8.475, 7.101], [1.998, 9.888, 5.072], [3.995, 0.0, 1.014], [3.995, 1.412, 3.043], [5.993, 2.825, 3.043], [5.993, 4.238, 1.014], [3.995, 0.0, 5.072], [3.995, 1.412, 7.101], [5.993, 2.825, 7.101], [5.993, 4.238, 5.072], [3.995, 5.65, 1.014], [3.995, 7.062, 3.043], [5.993, 8.475, 3.043], [5.993, 9.888, 1.014], [3.995, 5.65, 5.072], [3.995, 7.062, 7.101], [5.993, 8.475, 7.101], [5.993, 9.888, 5.072]]}, "structure_after_relaxing": {"cell_A": [[7.99, 0.0, 0.0], [0.0, 11.3, 0.0], [0.0, 0.0, 8.116]], "symbols": ["Ge", "Ge", "Ge", "Ge", "Ge", "Ge", "Ge", "Ge", "Ge", "Ge", "Ge", "Ge", "Ge", "Sn", "Ge", "Ge", "Ge", "Ge", "Ge", "Ge", "Ge", "Ge", "Ge", "Ge", "Ge", "Ge", "Ge", "Ge", "Ge", "Ge", "Ge", "Sn"], "positions_A": [[0.003, 0.005, 1.016], [0.017, 1.429, 3.03], [2.015, 2.831, 3.028], [2.011, 4.206, 1.03], [0.086, 0.081, 5.074], [0.017, 1.43, 7.116], [1.997, 2.853, 7.116], [2.012, 4.211, 5.055], [0.013, 5.556, 1.098], [0.019, 7.027, 3.023], [2.002, 8.481, 3.04], [2.014, 9.906, 1.027], [-0.002, 5.581, 4.983], [0.014, 7.033, 7.113], [2.08, 8.563, 7.098], [2.018, 9.915, 5.055], [3.994, 0.028, 1.034], [3.98, 1.429, 3.031], [5.977, 2.808, 3.043], [5.975, 4.207, 1.03], [3.916, 0.106, 5.06], [3.98, 1.433, 7.118], [5.994, 2.831, 7.1], [5.976, 4.209, 5.055], [3.975, 5.634, 1.015], [3.981, 7.033, 3.026], [5.995, 8.399, 2.957], [5.977, 9.901, 1.037], [3.994, 5.658, 5.071], [3.972, 7.04, 7.118], [5.901, 8.482, 7.197], [5.981, 9.896, 5.058]]}}, "superlattice_before_relaxing": {"cell_A": [[7.99, 0.0, 0.0], [0.0, 11.3, 0.0], [0.0, 0.0, 32.199]], "symbols": ["Zn", "Se", "Zn", "Se", "Zn", "Se", "Zn", "Se", "Zn", "Se", "Zn", "Se", "Zn", "Se", "Zn", "Se", "Zn", "Se", "Zn", "Se", "Zn", "Se", "Zn", "Se", "Zn", "Se", "Zn", "Se", "Zn", "Se", "Zn", "Se", "Zn", "Se", "Zn", "Se", "Zn", "Se", "Zn", "Se", "Zn", "Se", "Zn", "Se", "Zn", "Se", "Zn", "Se", "Zn", "Se", "Zn", "Se", "Zn", "Se", "Zn", "Se", "Zn", "Se", "Zn", "Se", "Zn", "Se", "Zn", "Se", "Ge", "Ge", "Ge", "Ge", "Ge", "Ge", "Ge", "Ge", "Ge", "Ge", "Ge", "Ge", "Ge", "Sn", "Ge", "Ge", "Ge", "Ge", "Ge", "Ge", "Ge", "Ge", "Ge", "Ge", "Ge", "Ge", "Ge", "Ge", "Ge", "Ge", "Ge", "Sn", "Ge", "Ge", "Ge", "Ge", "Ge", "Ge", "Ge", "Ge", "Ge", "Ge", "Ge", "Ge", "Ge", "Sn", "Ge", "Ge", "Ge", "Ge", "Ge", "Ge", "Ge", "Ge", "Ge", "Ge", "Ge", "Ge", "Ge", "Ge", "Ge", "Ge", "Ge", "Sn"], "positions_A": [[7.99, 0.0, 0.998], [7.99, 1.412, 2.994], [1.998, 2.825, 2.994], [1.998, 4.238, 0.998], [7.99, 0.0, 4.99], [7.99, 1.412, 6.986], [1.998, 2.825, 6.986], [1.998, 4.238, 4.99], [7.99, 0.0, 8.981], [7.99, 1.412, 10.977], [1.998, 2.825, 10.977], [1.998, 4.238, 8.981], [7.99, 0.0, 12.973], [7.99, 1.412, 14.969], [1.998, 2.825, 14.969], [1.998, 4.238, 12.973], [7.99, 5.65, 0.998], [7.99, 7.062, 2.994], [1.998, 8.475, 2.994], [1.998, 9.888, 0.998], [7.99, 5.65, 4.99], [7.99, 7.062, 6.986], [1.998, 8.475, 6.986], [1.998, 9.888, 4.99], [7.99, 5.65, 8.981], [7.99, 7.062, 10.977], [1.998, 8.475, 10.977], [1.998, 9.888, 8.981], [7.99, 5.65, 12.973], [7.99, 7.062, 14.969], [1.998, 8.475, 14.969], [1.998, 9.888, 12.973], [3.995, 0.0, 0.998], [3.995, 1.412, 2.994], [5.993, 2.825, 2.994], [5.993, 4.238, 0.998], [3.995, 0.0, 4.99], [3.995, 1.412, 6.986], [5.993, 2.825, 6.986], [5.993, 4.238, 4.99], [3.995, 0.0, 8.981], [3.995, 1.412, 10.977], [5.993, 2.825, 10.977], [5.993, 4.238, 8.981], [3.995, 0.0, 12.973], [3.995, 1.412, 14.969], [5.993, 2.825, 14.969], [5.993, 4.238, 12.973], [3.995, 5.65, 0.998], [3.995, 7.062, 2.994], [5.993, 8.475, 2.994], [5.993, 9.888, 0.998], [3.995, 5.65, 4.99], [3.995, 7.062, 6.986], [5.993, 8.475, 6.986], [5.993, 9.888, 4.99], [3.995, 5.65, 8.981], [3.995, 7.062, 10.977], [5.993, 8.475, 10.977], [5.993, 9.888, 8.981], [3.995, 5.65, 12.973], [3.995, 7.062, 14.969], [5.993, 8.475, 14.969], [5.993, 9.888, 12.973], [0.003, 0.005, 16.983], [0.017, 1.429, 18.997], [2.015, 2.831, 18.995], [2.011, 4.206, 16.997], [0.086, 0.081, 21.041], [0.017, 1.43, 23.083], [1.997, 2.853, 23.084], [2.012, 4.211, 21.022], [0.013, 5.556, 17.065], [0.019, 7.027, 18.99], [2.002, 8.481, 19.007], [2.014, 9.906, 16.994], [7.989, 5.581, 20.95], [0.014, 7.033, 23.08], [2.08, 8.563, 23.065], [2.018, 9.915, 21.022], [3.994, 0.028, 17.001], [3.98, 1.429, 18.998], [5.977, 2.808, 19.01], [5.975, 4.207, 16.997], [3.916, 0.106, 21.027], [3.98, 1.433, 23.085], [5.994, 2.831, 23.067], [5.976, 4.209, 21.022], [3.975, 5.634, 16.982], [3.981, 7.033, 18.993], [5.995, 8.399, 18.924], [5.977, 9.901, 17.004], [3.994, 5.658, 21.038], [3.972, 7.04, 23.085], [5.901, 8.482, 23.164], [5.981, 9.896, 21.026], [0.003, 0.005, 25.099], [0.017, 1.429, 27.113], [2.015, 2.831, 27.111], [2.011, 4.206, 25.113], [0.086, 0.081, 29.157], [0.017, 1.43, 31.199], [1.997, 2.853, 31.199], [2.012, 4.211, 29.138], [0.013, 5.556, 25.181], [0.019, 7.027, 27.106], [2.002, 8.481, 27.123], [2.014, 9.906, 25.11], [7.989, 5.581, 29.066], [0.014, 7.033, 31.196], [2.08, 8.563, 31.181], [2.018, 9.915, 29.138], [3.994, 0.028, 25.117], [3.98, 1.429, 27.114], [5.977, 2.808, 27.126], [5.975, 4.207, 25.113], [3.916, 0.106, 29.143], [3.98, 1.433, 31.201], [5.994, 2.831, 31.183], [5.976, 4.209, 29.138], [3.975, 5.634, 25.098], [3.981, 7.033, 27.109], [5.995, 8.399, 27.04], [5.977, 9.901, 25.12], [3.994, 5.658, 29.154], [3.972, 7.04, 31.201], [5.901, 8.482, 31.28], [5.981, 9.896, 29.141]]}, "superlattice_after_relaxing": {"cell_A": [[7.99, 0.0, 0.0], [0.0, 11.3, 0.0], [0.0, 0.0, 32.199]], "symbols": ["Zn", "Se", "Zn", "Se", "Zn", "Se", "Zn", "Se", "Zn", "Se", "Zn", "Se", "Zn", "Se", "Zn", "Se", "Zn", "Se", "Zn", "Se", "Zn", "Se", "Zn", "Se", "Zn", "Se", "Zn", "Se", "Zn", "Se", "Zn", "Se", "Zn", "Se", "Zn", "Se", "Zn", "Se", "Zn", "Se", "Zn", "Se", "Zn", "Se", "Zn", "Se", "Zn", "Se", "Zn", "Se", "Zn", "Se", "Zn", "Se", "Zn", "Se", "Zn", "Se", "Zn", "Se", "Zn", "Se", "Zn", "Se", "Ge", "Ge", "Ge", "Ge", "Ge", "Ge", "Ge", "Ge", "Ge", "Ge", "Ge", "Ge", "Ge", "Sn", "Ge", "Ge", "Ge", "Ge", "Ge", "Ge", "Ge", "Ge", "Ge", "Ge", "Ge", "Ge", "Ge", "Ge", "Ge", "Ge", "Ge", "Sn", "Ge", "Ge", "Ge", "Ge", "Ge", "Ge", "Ge", "Ge", "Ge", "Ge", "Ge", "Ge", "Ge", "Sn", "Ge", "Ge", "Ge", "Ge", "Ge", "Ge", "Ge", "Ge", "Ge", "Ge", "Ge", "Ge", "Ge", "Ge", "Ge", "Ge", "Ge", "Sn"], "positions_A": [[7.984, -0.007, 0.897], [7.969, 1.239, 3.029], [1.991, 2.609, 3.039], [2.022, 4.085, 1.072], [7.967, -0.163, 5.024], [7.973, 1.258, 7.008], [1.982, 2.665, 6.986], [1.98, 4.079, 4.996], [7.98, -0.156, 9.003], [7.99, 1.259, 10.998], [1.998, 2.665, 10.961], [1.989, 4.078, 8.978], [7.998, -0.175, 12.982], [7.999, 1.301, 14.975], [2.012, 2.77, 15.044], [2.007, 4.069, 12.952], [7.999, 5.482, 1.099], [7.973, 6.909, 3.084], [1.986, 8.306, 2.99], [2.005, 9.822, 1.015], [7.974, 5.49, 5.058], [7.975, 6.906, 7.034], [1.98, 8.316, 6.986], [1.974, 9.725, 4.988], [7.981, 5.483, 9.012], [7.991, 6.903, 10.997], [1.996, 8.316, 10.966], [1.987, 9.732, 8.979], [7.998, 5.462, 12.97], [7.996, 6.967, 14.929], [2.001, 8.448, 15.061], [2.004, 9.725, 12.956], [3.982, 0.018, 0.918], [3.985, 1.23, 3.056], [5.966, 2.635, 3.014], [5.952, 4.1, 1.02], [3.975, -0.179, 5.037], [3.978, 1.253, 7.012], [5.973, 2.667, 6.983], [5.975, 4.083, 4.989], [3.984, -0.158, 9.004], [3.993, 1.256, 10.996], [5.99, 2.665, 10.966], [5.981, 4.078, 8.978], [4.001, -0.177, 12.978], [4.012, 1.299, 14.966], [6.005, 2.795, 15.068], [5.997, 4.069, 12.959], [3.964, 5.613, 0.93], [3.979, 6.901, 3.027], [5.969, 8.304, 3.023], [5.967, 9.827, 1.077], [3.975, 5.493, 5.022], [3.976, 6.904, 7.011], [5.975, 8.309, 6.995], [5.975, 9.724, 5.01], [3.983, 5.49, 9.004], [3.992, 6.903, 10.999], [5.991, 8.308, 10.953], [5.982, 9.733, 8.977], [4.002, 5.473, 12.988], [4.007, 6.971, 14.965], [6.007, 8.458, 15.017], [5.999, 9.731, 12.925], [0.013, 0.027, 17.119], [0.03, 1.617, 19.004], [2.018, 3.032, 18.977], [2.006, 4.279, 16.893], [0.095, 0.244, 21.03], [0.026, 1.599, 23.067], [2.006, 3.023, 23.082], [2.026, 4.373, 21.023], [0.026, 5.681, 17.046], [0.032, 7.212, 18.946], [2.013, 8.658, 19.041], [2.003, 9.921, 16.95], [7.997, 5.732, 20.893], [0.021, 7.2, 23.027], [2.088, 8.731, 23.071], [2.033, 10.088, 21.041], [4.006, 0.008, 17.096], [3.987, 1.612, 18.954], [5.993, 2.994, 19.011], [6.009, 4.289, 16.941], [3.926, 0.287, 20.994], [3.991, 1.607, 23.057], [6.006, 3.001, 23.075], [5.983, 4.366, 21.031], [3.993, 5.664, 17.084], [3.988, 7.206, 18.993], [6.002, 8.569, 18.913], [6.011, 9.929, 16.896], [4.007, 5.819, 21.029], [3.982, 7.212, 23.068], [5.909, 8.653, 23.163], [5.985, 10.062, 21.019], [0.012, 0.175, 25.074], [0.022, 1.6, 27.078], [2.02, 3.0, 27.108], [2.019, 4.379, 25.109], [0.091, 0.265, 29.116], [0.019, 1.492, 31.22], [1.997, 2.903, 31.076], [2.012, 4.414, 29.12], [0.022, 5.735, 25.145], [0.022, 7.204, 27.074], [2.009, 8.647, 27.114], [2.022, 10.076, 25.109], [7.988, 5.785, 29.048], [0.025, 7.031, 31.311], [2.059, 8.587, 31.055], [2.019, 10.096, 29.118], [4.0, 0.198, 25.08], [3.986, 1.595, 27.075], [5.982, 2.977, 27.116], [5.985, 4.383, 25.109], [3.919, 0.283, 29.106], [3.975, 1.492, 31.22], [5.992, 2.865, 31.041], [5.982, 4.405, 29.114], [3.985, 5.805, 25.075], [3.989, 7.204, 27.079], [5.999, 8.575, 27.046], [5.985, 10.075, 25.12], [4.001, 5.85, 29.125], [3.957, 7.093, 31.245], [5.914, 8.498, 31.201], [5.989, 10.074, 29.16]]}, "run_times": ["r²SCAN+rVV10 relaxation of a strained layer in VASP, 2 runs (4 to 32 atoms): 89 to 1,454 s each on 16 vCPUs (AMD EPYC).", "r²SCAN and HSE06 levels of a strained layer in VASP, 2 runs (4 to 32 atoms): 162 to 3,406 s each on 16 vCPUs (AMD EPYC, Intel Xeon).", "r²SCAN levels of a strained layer, without and with spin–orbit coupling, in VASP, 2 runs (4 to 32 atoms): 37 to 785 s each on 16 vCPUs (AMD EPYC, Intel Xeon).", "r²SCAN relaxation of the superlattice in VASP (128 atoms): 3,856 s on 60 vCPUs (AMD EPYC)."]}